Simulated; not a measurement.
{"formula": "BaLaAu10", "space_group": "Pmmm", "property": "orbital make-up of the electronic states", "method": {"name": "r²SCAN, with Löwdin's projections of the states", "program": "our DFT code", "known_error": "In our tests on 61 crystals, our DFT code and VASP agreed within 0.05 eV on a centre and 1 point on a share nine times in ten, but another choice of orbitals often changes a share by 10 to 60% of itself, and typically moves a centre by 0.1 eV, or by 0.3 for an early metal's d and 0.7 for a metal's p."}, "notes": ["Our DFT code projects the states on free atoms' orbitals, made orthogonal by Löwdin's method, and our own script averages over energy, so counts and shares are approximate.", "A shell's centre is the mean energy of the middle 80% of its filled states, over all its element's atoms, and its marks are the means around their 10% and 90% points. Its count includes its share of the bonds, so a formally empty shell has one too.", "Energies are from the Fermi level, and states are counted down to −12 eV, or −17 for Ba 5p and La 5d. A shell may have gaps between its marks, so its centre is a mean and needn't be a level. Weight in a distant band can pull a mark far out, and the centre too.", "Densities of states are of both spins, and are converged to about 5%, except beside narrow peaks and in dips. Those at the Fermi level are averaged over about 0.1 eV, so beside a steep edge they take in its tail.", "The empty d shell of Ba is projected on for the shares, and not for the counts.", "The d shells of Ba and La are wide enough to take in part of the neighbours' states, so their weight in the filled states and at the Fermi level can be too high.", "The f shell of La is empty in the free atom, so its count is mixed in from other states, and its weight in the filled states and at the Fermi level depends much on the projection.", "These states are calculated without spin–orbit coupling, which would split Au 5d and Ba 5p."], "caution": "Some of these results are doubtful; see the notes after them.", "structure": {"cell": {"a": 4.611, "b": 5.716, "c": 9.864}, "sites": [["Ba", "1a", 0, 0, 0], ["La", "1g", 0, 0.5, 0.5], ["Au", "1d", 0.5, 0, 0.5], ["Au", "1f", 0.5, 0.5, 0], ["Au", "2q", 0, 0, 0.3391], ["Au", "2r", 0, 0.5, 0.1746], ["Au", "4v", 0.5, 0.2543, 0.2569]], "relaxed_in": "r²SCAN", "starting_structure": "a calculated one from the Alexandria database"}, "values": {"filled_shells": {"Ba 5p": {"electrons_per_atom": 6.0, "centre_eV": -13.87, "lower_mark_eV": -13.9, "upper_mark_eV": -13.4}, "La 5d": {"electrons_per_atom": 2.0, "centre_eV": -3.28, "lower_mark_eV": -6.6, "upper_mark_eV": -0.2}, "La 4f": {"electrons_per_atom": 0.2, "centre_eV": -2.9, "lower_mark_eV": -5.9, "upper_mark_eV": -0.2}, "Au 5d": {"electrons_per_atom": 9.7, "centre_eV": -4.66, "lower_mark_eV": -6.4, "upper_mark_eV": -2.9}}, "states_at_the_fermi_level_per_eV_per_atom": 0.46, "mean_states_per_eV_per_atom_in_ranges_from_the_fermi_level": {"−1.5 to 0 eV": 0.29, "−0.3 to 0 eV": 0.42, "0 to 0.3 eV": 0.49, "0 to 1.5 eV": 1.1}, "shares_at_the_fermi_level_percent": {"Au 5d": 23, "La 5d": 18, "Ba 5d": 10, "La 4f": 2, "the rest": 46}, "states_at_the_fermi_level_per_eV_per_atom_of_its_element": {"Ba 5d": 0.57, "La 5d": 1.03, "La 4f": 0.11, "Au 5d": 0.13}}, "ground_state": {"method": "r²SCAN", "program": "our DFT code", "energy_above_hull_meV_per_atom": 37, "magnetic_order": "none"}, "notes_on_the_results": {"notes": ["Within 1.5 eV of the Fermi level the density of states, per eV and atom and averaged over about 0.1 eV, is highest (3.54) at +1.35 eV. Within 1.5 eV of the Fermi level it is lowest (0.18) at the lower end of that range.", "The rest of the states lies in shells that aren't named, such as most elements' outer s, or in no orbital, as between the atoms. At the Fermi level it is so large that the named shells are a poor description. Most metals' empty p shells aren't projected on, so their neighbours' counts and shares take in part of that weight."]}, "run_times": {"this_property": ["Our DFT code, r²SCAN single point with density of states, 2 runs (12 atoms, 192 k-points, 1,176-point k-mesh for the density of states): 43 to 46 s each on 16 vCPUs (AMD EPYC).", "Of these, the runs added for the analysis of the shells (methods run: r²SCAN) used 11 vCPU-minutes.", "Of these, the runs added for the analysis of the Fermi level (methods run: r²SCAN) used 12 vCPU-minutes.", "A calculation may also rest on runs that weren't added for it."]}}